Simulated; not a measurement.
{"formula": "V4MoFe3", "space_group": "Pmmm", "property": "plasma frequency and Fermi velocity", "method": {"name": "r²SCAN", "program": "The DFT code and BoltzTraP2 26.3.1", "known_error": "In our tests on 28 metals, its plasma frequencies missed the measured ones by 13% in the median and were mostly too high, most of all in the magnets Fe and FeSn, at 1.7 and 2.6 times the measured."}, "notes": ["BoltzTraP2 interpolated the bands from 2142 irreducible k-points. The sums over the Fermi surface are at 300 K, without spin–orbit coupling. The plasma frequency is Drude's, unscreened. All electrons are taken to have one mean free path λ, which isn't calculated. Correlations that make electrons heavier are left out.", "These are the figures of the magnetic order that is given, and can change much with that order.", "The remaining notes are on the crystal's structure and ground state.", "r²SCAN puts the magnetic metals Cr, Fe and Co too low in energy beside many of their compounds, so one that has been made can seem unstable, most of all where that element is among its competing phases.", "r²SCAN can give a metal moments that are too large, or that the real one lacks, and can choose the wrong order."], "structure": {"cell": {"a": 2.992, "b": 4.186, "c": 8.379}, "sites": [["V", "1a", 0, 0, 0], ["V", "1c", 0, 0, 0.5], ["V", "2r", 0, 0.5, 0.2549], ["Mo", "1f", 0.5, 0.5, 0], ["Fe", "1h", 0.5, 0.5, 0.5], ["Fe", "2s", 0.5, 0, 0.2535]], "relaxed_in": "r²SCAN", "starting_structure": "a calculated one from the Alexandria database"}, "values": {"plasma_frequency_eV": 4.86, "rms_fermi_velocity_1e5_m_per_s": 4.07, "resistivity_times_mean_free_path_1e-16_ohm_m2": 9.09, "lowest_plasma_frequency_eV": 4.61, "highest_plasma_frequency_eV": 5.0, "resistivity_times_mean_free_path_along_best_axis_1e-16_ohm_m2": 8.45, "resistivity_times_mean_free_path_along_worst_axis_1e-16_ohm_m2": 10.2, "spin_polarisation_of_current_percent": -6}, "ground_state": {"method": "r²SCAN", "program": "dft", "energy_above_hull_meV_per_atom": 53, "magnetic_order": "ferrimagnetic"}, "notes_on_the_results": {"notes": ["The plasma frequency is 5.00 eV along b, 4.95 along a and 4.61 along c, with a root mean square of 4.86.", "The resistivity times λ is 8.45 × 10⁻¹⁶ Ω m² along b, 8.81 along a and 10.2 along c, with a harmonic mean of 9.09.", "The mean plasma frequency is 3.33 eV for the majority spin and 3.53 eV for the minority spin, which add in squares. In these sums the two spins have 0.44 and 0.28 states per eV and atom, with root-mean-square velocities of 3.55 and 4.77 × 10⁵ m/s. With one relaxation time, the current's spin polarisation is 6%, in favour of the minority spin."]}, "run_times": {"this_property": ["r²SCAN single point with band energies, 11 runs (8 atoms, 840 k-points, spin-polarised): from 16 s (bands at 138 k-points) to 30 s (bands at 536 k-points) on 16 vCPUs (AMD EPYC), summing to 3.9 min.", "BoltzTraP2, band interpolation and Boltzmann transport, 4 runs (8 atoms): from 10 s (18 bands, 336 irreducible k-points) to 35 s (19 bands, 2,142 irreducible k-points) on 4 vCPUs (AMD EPYC), summing to 69 s.", "Together these used 67 vCPU-minutes."]}}